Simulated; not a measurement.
{"formula": "YbS", "space_group": "Fm-3m", "property": "the optical frequencies, with the atoms that move in each", "method": {"name": "lattice dynamics at Γ, starting from the crystal as relaxed in HSEsol", "program": "our DFT code", "run_in": "HSEsol", "as_run": ["Our DFT code calculated the vibrations at Γ by perturbation theory in HSEsol, for the relaxed crystal."], "in_general": "The harmonic frequencies at the zone centre of the primitive cell are calculated in the ground state's own method and magnetic order, for a metal or an insulator. They leave out the longitudinal shift, anharmonicity and the rest of the zone, so they can't show that a crystal is stable. Against 15 or more crystals' measurements, r²SCAN's and HSE06's highest frequency was typically 2 or 3% off, more if soft. Our DFT code gives the force constants, or VASP the forces on displaced atoms, from which our own scripts take them. The scripts impose the crystal's symmetry and the acoustic sum rule, and find the modes."}, "notes": ["Our DFT code calculated the vibrations at Γ by perturbation theory in HSEsol, for the relaxed crystal."], "values": {"lowest_optical_vibration_at_Γ_in_cm⁻¹": 196, "highest_vibration_at_Γ_without_the_longitudinal_shift_in_cm⁻¹": 196}, "structure": {"cell": {"a": 5.633}, "sites": [["Yb", "4a", 0, 0, 0], ["S", "4b", 0.5, 0.5, 0.5]], "relaxed_in": "HSEsol", "starting_structure": "a measured one from the Crystallography Open Database"}, "notes_on_the_results": {"notes": ["Optical vibrations at Γ in cm⁻¹: 196 (×3). Its kinetic energy is 84% S and 16% Yb.", "Each element's frequency in cm⁻¹, if one of its atoms moved in every primitive cell, all in step, with the other atoms held, as a root mean square over sites and directions: Yb 78 and S 180. That leaves out the forces between an atom and its own copies, the nearest 4.0 Å away, so an atom that moved alone could be far faster. The root mean square of all the frequencies at Γ, with the three acoustic ones as zero, is 139 cm⁻¹."]}, "run_times": {"this_calculation": ["Our DFT code, HSEsol DFPT Γ-point phonons with their ground state (2 atoms, 1,024 k-points): 59 s on 32 vCPUs (AMD EPYC)."]}}